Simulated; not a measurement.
{"formula": "CrPd5Bi", "space_group": "P4/mmm", "property": "electric field gradients and quadrupole couplings", "method": {"name": "r²SCAN", "program": "our DFT code", "known_error": "In our tests on 74 crystals, none a known magnet or with a U, 83 quadrupole couplings lay typically 10% from the measured ones, but small ones can be far off, and in four salts with nearly degenerate d orbitals Fe's Mössbauer splittings were mostly 1.6 to 3 times too large."}, "notes": ["The gradients are for atoms at rest. Vzz is the tensor's principal value of largest size. A coupling is the size of eQVzz/h, for the isotope's tabulated quadrupole moment Q (Stone, IAEA, INDC(NDS)-0833, 2021, and for Bi arXiv:2503.19488). A site's number counts its element's sites in the structure's order. The gradients are calculated with harder PAW data than usual, which can change the gradients at elements other than Bi by about a tenth.", "Spin–orbit coupling is left out, which can move the gradients at and beside Bi. In our tests it moved some heavy elements' by next to nothing, and Bi's in Bi₂Se₃ by over half.", "The gradients are those of the magnetic state, whose order, uneven filling of the orbitals or slight distortion can give a site a gradient or an asymmetry that the structure's symmetry forbids. Where it makes a site's atoms differ, the largest is given. An NQR line leaves out the hyperfine field of that order, which would split it.", "The remaining notes are on the crystal's structure and ground state.", "r²SCAN puts the magnetic metals Cr, Fe and Co too low in energy beside many of their compounds, so one that has been made can seem unstable, most of all where that element is among its competing phases.", "r²SCAN can give a metal moments that are too large, or that the real one lacks, and can choose the wrong order."], "caution": "Some of these results are doubtful; see the notes after them.", "structure": {"cell": {"a": 3.945, "c": 7.752}, "sites": [["Cr", "1a", 0, 0, 0], ["Pd", "1c", 0.5, 0.5, 0], ["Pd", "4i", 0, 0.5, 0.2487], ["Bi", "1d", 0.5, 0.5, 0.5]], "relaxed_in": "r²SCAN", "starting_structure": "a calculated one from the Open Quantum Materials Database"}, "values": {"sites": {"Cr": {"Vzz_1e21_V_per_m2": null}, "Pd1": {"Vzz_1e21_V_per_m2": -5.07, "asymmetry": 0.0, "isotope": "105Pd", "quadrupole_coupling_size_MHz": 80.9, "highest_NQR_line_MHz": 24.3}, "Pd2": {"Vzz_1e21_V_per_m2": 5.04, "asymmetry": 0.06, "isotope": "105Pd", "quadrupole_coupling_size_MHz": 80.4, "highest_NQR_line_MHz": 24.1}, "Bi": {"Vzz_1e21_V_per_m2": -20.8, "asymmetry": 0.0, "Vzz_axis": "along c", "isotope": "209Bi", "quadrupole_coupling_size_MHz": 213, "highest_NQR_line_MHz": 35.4}}}, "ground_state": {"method": "r²SCAN", "program": "our DFT code", "energy_above_hull_meV_per_atom": 27, "magnetic_order": "antiferromagnetic"}, "notes_on_the_results": {"notes": ["In 10²¹ V/m², Vzz comes out as +0.06 (asymmetry 0.00) at Cr. That isn't given as a value, since it changes much with the k-points.", "By Löwdin's projections, Bi's p orbital along the axis of Vzz holds 1.09 electrons, and the two across it 1.03 each on average. These counts move charge from anions to cations, so they compare only between sites with like neighbours, and to about 0.03 electron. In our tests an imbalance of under 0.2 electron followed the gradient poorly.", "The gradient at Pd1 and Pd2 is what is left of large parts that cancel. In our repeats of gradients over 0.3 × 10²¹ V/m² that passed our other checks, our DFT code's and VASP's sizes differed by over a quarter at 3 of 36 sites of Pd and 12 of 55 of Pt.", "At Pd1 and Pd2, a coarser mesh of k-points may change the gradient by up to a quarter, or by 0.04 × 10²¹ V/m² where it is small."]}, "run_times": {"this_property": ["Our DFT code, r²SCAN single point with electric field gradients, 2 runs (14 atoms, spin-polarised, 800 eV cutoff): 33 s (392 k-points) and 76 s (800 k-points) on 16 vCPUs (AMD EPYC).", "Our DFT code, r²SCAN single point (14 atoms, 392 k-points, spin-polarised): 31 s on 16 vCPUs (AMD EPYC).", "Together these used 37 vCPU-minutes."]}}